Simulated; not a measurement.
{"what": "The passage of one Zn atom through monolayer 1T-PtSe₂ with one Pt vacancy.", "series": ["Metals through monolayer 1T-PtSe₂ with one Pt vacancy (the metal changes)", "Zn through openings in monolayer 1T-PtSe₂ (the opening changes)", "Zn through sheets with one metal vacancy (the sheet changes)"], "method": "Plane-wave PAW DFT in our DFT code, with a smooth cutoff about 570 eV, Gaussian smearing of 0.01 eV, a dipole correction and a search for lower electronic states at each minimum and top. Structures, and every value that names no other method, are from r²SCAN+rVV10 on Γ alone, at its own lattice constant. The values of HSE06+rVV10, rev-vdW-DF2, RPBE are single points at those structures, and not their own minima or saddles. HSE06's rVV10 has our DFT code's own fitted damping. RPBE has no dispersion. Each value under energies includes the change that r²SCAN+rVV10 gave on a Γ-centred 3×3 k-mesh. The periodic cell is neutral, with one guest, and the sheet free-standing, with no substrate, metal film or field. Energies are static, with no zero-point or thermal terms, and with collinear spin and no spin–orbit coupling.", "search": "The learned potential PET-MAD-S 1.6 proposed the structures: it dropped the atom on up to ten spots of each face (or of one, where they're alike) and put it at 16 random places in the sheet, all within 2.7 Å of the defect's middle, and relaxed 3 ways through, of which 1 had its minima relaxed in DFT. The minima and tops given here were then relaxed in r²SCAN+rVV10, with every atom free and the cell fixed, the tops by a climbing elastic band. The atom was also dropped into the widest channel in r²SCAN+rVV10 itself. The path is the lowest over all those hops, which may be joined through copies by symmetry. Hops that looked far lower than the highest weren't climbed. No path was tried on which the atom stays behind in place of one of the sheet's, so a lower route may exist. In the empty opening one Se has moved into the Pt site. If no minimum had that Se back and the guest on that site, one was started so.", "lab_check": "The barriers are unchecked, as we found no measured one for a metal's passage through a known opening. Against related measurements, mostly on supported sheets or bulk crystals, r²SCAN+rVV10 missed two of our marks. Taking a top under the free atom's energy plus 0.3 eV as passable, it gave 4 of 5 reported outcomes (3 of them inferred with DFT's help), but not the only one that was blocked, Au at bilayer silica. For K on graphene it gave a binding 46% (0.46 eV) stronger, and a height just over 7% lower, than those on graphite, against marks of 25% and 7%. It met our marks on 6 bond lengths in graphene's holes (1.2% off on average; 4 are EXAFS fits of N-doped carbon powders) and on adatoms' sites and magnetism (5 of 6 right, but not Co's site).", "known_errors": "The search can miss a lower path or minimum. A second one, with other random starts and twice the effort, moved 5 of 58 random cases' barriers by over 0.1 eV: one down by 0.4 eV (53%), and four up by 8 to 14%. Another learned potential led DFT to a barrier over 0.1 eV lower in 2 of 27 (by 4 to 5%), and to such a deeper minimum in 1 of 28 (by 7% of its binding). Cells about twice as large moved 10 barriers by 0.05 eV on average (1.5% of their mean, but 45% of the smallest), and their binding energies by up to 7%, though the cases that depend most on the k-mesh weren't among them. In 4 cases VASP, on the same structures, differed by up to 0.02 eV in the barrier (at most 8%) and up to 0.13 eV in the binding energy (29% of that one).", "definitions": "A minimum counts if the guest has pulled none of the sheet's atoms from its place and lies within 3.5 Å of the defect's axis, or else only where no other was found. A landing is the lowest such one that an atom dropped from that side relaxed into, which can lie within the sheet, or at which the proposed paths stopped at over 1.8 Å from the middle on that side, if the way from there has the same top. A barrier is the path's top over that landing, so it leaves out the energy to get away again afterwards. The binding energy is the free atom's and the empty sheet's, less that of the deepest minimum that counts, which needn't lie on the path. A height is over the sheet's middle plane, as that lies about the atom. The solid metal is hcp Zn. Here the atoms also count as in their places if all are within 1 Å of their sites in the perfect lattice, though moves and changed bonds count from the rebuilt empty opening.", "doubts": ["Some of these results are doubtful; see the notes after them."], "empty_sheet": {"cell": "Se32Pt15", "unstrained_lattice_constant_A": 3.684, "faces_are_alike": false, "widest_straight_channel_radius_to_the_nuclei_A": 1.81, "cell_moment_muB": {"r²SCAN+rVV10": 0.0, "HSE06+rVV10": 0.0, "rev-vdW-DF2": 0.0, "RPBE": 0.0}, "highest_filled_and_lowest_empty_level_from_the_upper_vacuum_eV": {"r²SCAN+rVV10": [-5.44, -4.6], "HSE06+rVV10": [-5.63, -4.49]}, "about": "This is the lowest form that was found from starts near the plain cut. One whose atoms have hopped to other sites could be lower.", "largest_move_as_the_opening_relaxed_A": 2.25, "rebuilt": "Its lowest form that was found, which is used here, has moved one Se from a height of -1.3 to -0.2 Å."}, "free_atom_moment_muB": {"r²SCAN+rVV10": 0.0, "HSE06+rVV10": 0.0, "rev-vdW-DF2": 0.0, "RPBE": 0.0}, "outcome": "A trap lies on the path, out of which the atom has to climb about 2.5 eV in r²SCAN+rVV10, more than the barrier from above. On the way from below the atom meets a trap, out of which it has to climb about 2.6 eV in r²SCAN+rVV10, more than the barrier from that side. The highest hop stays outside the sheet, on one face, so the crossing itself is easier than the barrier. A negative barrier means that those single points put the top's structure under the landing's, so that they show no barrier at that structure. In r²SCAN+rVV10 the opening holds the atom 3.5 eV more tightly than the perfect sheet does, so getting away costs more than passing.", "energies": {"barrier_from_above_eV": {"r²SCAN+rVV10": -0.06, "HSE06+rVV10": -0.05, "rev-vdW-DF2": 0.04, "RPBE": 0.05}, "barrier_from_below_eV": {"r²SCAN+rVV10": 1.68, "HSE06+rVV10": 1.85, "rev-vdW-DF2": 1.37, "RPBE": 1.44}, "binding_energy_eV": {"r²SCAN+rVV10": 3.8, "HSE06+rVV10": 3.68, "rev-vdW-DF2": 2.68, "RPBE": 2.18}, "top_over_the_free_atom_eV": {"r²SCAN+rVV10": -0.39, "HSE06+rVV10": -0.28, "rev-vdW-DF2": 0.03, "RPBE": 0.46}, "top_over_the_deepest_minimum_eV": {"r²SCAN+rVV10": 3.41, "HSE06+rVV10": 3.39, "rev-vdW-DF2": 2.71, "RPBE": 2.63}, "deepest_minimum_over_the_solid_metal_eV": {"r²SCAN+rVV10": -2.11}, "top_over_the_solid_metal_eV": {"r²SCAN+rVV10": 1.3}, "deepest_minimum_over_an_adatom_on_the_perfect_sheet_eV": {"r²SCAN+rVV10": -3.51, "HSE06+rVV10": -3.49, "rev-vdW-DF2": -2.7, "RPBE": -2.65}, "top_over_an_adatom_on_the_perfect_sheet_eV": {"r²SCAN+rVV10": -0.11, "HSE06+rVV10": -0.09, "rev-vdW-DF2": 0.0, "RPBE": -0.01}}, "agreement": {"barrier_from_above": "The 4 functionals span 0.11 eV, and differ in sign.", "binding_energy": "The 4 functionals span 1.62 eV (43% of r²SCAN+rVV10's value), and agree on the sign.", "top_over_the_free_atom": "The 4 functionals span 0.85 eV (218% of r²SCAN+rVV10's value), and differ in sign."}, "landing_from_above": {"height_A": 2.68, "nearest_neighbours_A": {"Se": [2.52, 2.52, 2.54]}, "guest_hirshfeld_moment_muB": 0.0, "guest_bader_charge_e": 0.49, "largest_move_of_a_sheet_atom_A": 0.12, "cell_moment_muB": {"r²SCAN+rVV10": 0.0, "HSE06+rVV10": 0.0, "rev-vdW-DF2": 0.0, "RPBE": 0.0}, "highest_filled_and_lowest_empty_level_from_the_upper_vacuum_eV": {"r²SCAN+rVV10": [-5.17, -4.48], "HSE06+rVV10": [-5.28, -4.35]}}, "landing_from_below": {"height_A": -0.74, "nearest_neighbours_A": {"Se": [2.34, 2.34, 2.41]}, "guest_hirshfeld_moment_muB": 0.0, "guest_bader_charge_e": 0.77, "sheet_bonds_opened": ["Se–Se from 2.68 to 3.96 Å", "Se–Se from 2.68 to 3.96 Å"], "largest_move_of_a_sheet_atom_A": 1.77, "cell_moment_muB": {"r²SCAN+rVV10": 0.0, "HSE06+rVV10": 0.0, "rev-vdW-DF2": 0.0, "RPBE": 0.0}, "highest_filled_and_lowest_empty_level_from_the_upper_vacuum_eV": {"r²SCAN+rVV10": [-5.33, -4.65], "HSE06+rVV10": [-5.62, -4.49]}}, "deepest_minimum": {"height_A": -0.0, "nearest_neighbours_A": {"Se": [2.56, 2.56, 2.56, 2.56, 2.57, 2.57]}, "guest_hirshfeld_moment_muB": 0.07, "guest_bader_charge_e": 0.78, "sheet_bonds_opened": ["Se–Se from 2.60 to 3.45 Å", "Se–Se from 2.61 to 5.13 Å", "Se–Se from 2.68 to 3.80 Å", "Se–Se from 2.68 to 3.80 Å", "Se–Se from 2.60 to 3.45 Å"], "sheet_bonds_made": ["Pt–Se from 3.55 to 2.49 Å", "Pt–Se from 3.55 to 2.49 Å"], "largest_move_of_a_sheet_atom_A": 2.31, "cell_moment_muB": {"r²SCAN+rVV10": 2.0, "HSE06+rVV10": 2.0, "rev-vdW-DF2": 2.0, "RPBE": 2.0}, "highest_filled_and_lowest_empty_level_from_the_upper_vacuum_eV": {"r²SCAN+rVV10": [-5.83, -5.55], "HSE06+rVV10": [-6.0, -5.51]}}, "top_of_the_path": {"height_A": 2.43, "nearest_neighbours_A": {"Se": [2.41, 2.41, 2.57]}, "guest_hirshfeld_moment_muB": 0.06, "guest_bader_charge_e": 0.6, "largest_move_of_a_sheet_atom_A": 0.42, "cell_moment_muB": {"r²SCAN+rVV10": 0.0, "HSE06+rVV10": 0.0, "rev-vdW-DF2": 0.0, "RPBE": 0.0}, "about_the_moments": "On the finer k-mesh r²SCAN+rVV10 gives the cell 0.44 μB, so these moments, and the splitting of any levels, come partly from the coarser one.", "highest_filled_and_lowest_empty_level_from_the_upper_vacuum_eV": {"r²SCAN+rVV10": [-5.08, -4.88], "HSE06+rVV10": [-5.21, -4.79]}, "energy_of_bending_the_sheet_alone_eV": 0.62}, "path": {"about": "From above to below, in r²SCAN+rVV10, without the finer mesh. Energies count from the landing from above, and the images' include the smearing's entropy.", "steps": [{"minimum_eV": 0.0, "height_A": 2.68, "nearest_neighbours_A": {"Se": [2.52, 2.52, 2.54]}}, {"hop": "climbed", "top_eV": 0.15, "images_height_A": [2.68, 2.43, 1.99, 1.7, 1.87, 1.81], "images_eV": [0.0, 0.15, -0.41, -1.3, -2.05, -2.4], "images_cell_moment_muB": [0.0, 0.0, 0.0, 0.0, 0.0, 0.0]}, {"minimum_eV": -2.4, "height_A": 1.81, "nearest_neighbours_A": {"Se": [2.41, 2.41, 2.44, 2.5]}}, {"hop": "climbed", "top_eV": -0.52, "images_height_A": [1.81, 1.52, 0.43, 0.57, 0.32, -0.09, -0.65, -1.04, -1.17], "images_eV": [-2.4, -2.19, -1.86, -1.64, -0.77, -0.52, -0.64, -0.79, -0.94], "images_cell_moment_muB": [0.0, 0.0, 0.0, 0.0, 0.0, 0.0, 0.0, 0.0, 2.0]}, {"minimum_eV": -0.94, "height_A": -1.17, "nearest_neighbours_A": {"Se": [2.44], "Pt": [2.45, 2.45]}}, {"hop": "climbed", "top_eV": 0.05, "images_height_A": [-1.17, -1.11, -1.12, -1.16, -0.89, -0.79, -0.76, -0.77, -0.74], "images_eV": [-0.94, -0.86, -0.45, 0.05, -0.27, -0.79, -1.01, -1.12, -1.19], "images_cell_moment_muB": [2.0, 2.0, 2.0, 2.0, 0.0, 0.0, 0.0, 0.0, 0.0]}, {"minimum_eV": -1.19, "height_A": -0.74, "nearest_neighbours_A": {"Se": [2.34, 2.34, 2.41]}}], "crosses_this_far_from_the_axis_A": 1.9}, "structures": {"about": "Cartesian positions in Å, from r²SCAN+rVV10, of the guest and of 24 of the sheet's atoms about its way.", "cell": [[14.737, 0.0, 0.0], [-7.368, 12.763, 0.0], [0.0, 0.0, 17.0]], "empty": ["Se 1.89 -1.15 1.36", "Se 0.00 -0.21 -0.15", "Pt -1.84 3.14 -0.05", "Se 0.00 2.02 1.21", "Se -1.96 1.08 -1.46", "Pt 1.82 -3.24 0.06", "Se 3.75 -4.32 1.33", "Se 1.82 -5.30 -1.30", "Pt 3.67 -0.04 -0.03", "Se 5.50 -1.11 1.29", "Se 3.62 -2.17 -1.35", "Pt 1.84 3.14 -0.05", "Se 3.67 2.09 1.30", "Se 1.96 1.08 -1.46", "Se 0.00 4.22 -1.39", "Se -3.75 -4.32 1.33", "Pt -3.67 -0.04 -0.03", "Se -1.89 -1.15 1.36", "Se -3.62 -2.17 -1.35", "Se -3.67 2.09 1.30", "Pt 0.00 -6.42 0.01", "Pt -1.82 -3.24 0.06", "Se 0.00 -4.28 1.34", "Se -1.82 -5.30 -1.30"], "landing_from_above": ["Zn 0.00 -2.14 2.75", "Se 1.94 -1.15 1.47", "Se 0.00 -0.14 -0.13", "Pt -1.84 3.14 -0.06", "Se 0.00 2.03 1.23", "Se -1.91 1.05 -1.44", "Pt 1.83 -3.24 0.14", "Se 3.78 -4.34 1.35", "Se 1.82 -5.27 -1.28", "Pt 3.69 -0.03 -0.07", "Se 5.50 -1.09 1.26", "Se 3.58 -2.19 -1.32", "Pt 1.84 3.14 -0.06", "Se 3.69 2.08 1.27", "Se 1.91 1.05 -1.44", "Se 0.00 4.22 -1.40", "Se -3.78 -4.34 1.35", "Pt -3.69 -0.03 -0.07", "Se -1.94 -1.15 1.47", "Se -3.58 -2.19 -1.32", "Se -3.69 2.08 1.27", "Pt 0.00 -6.44 -0.03", "Pt -1.83 -3.24 0.14", "Se 0.00 -4.31 1.43", "Se -1.82 -5.27 -1.28"], "landing_from_below": ["Zn 0.00 0.32 -0.76", "Se 2.25 -1.34 1.54", "Se 0.00 -0.12 1.62", "Pt -1.86 3.17 -0.09", "Se 0.00 2.52 1.49", "Se -2.07 1.08 -1.54", "Pt 1.86 -3.26 0.03", "Se 3.81 -4.39 1.30", "Se 1.81 -5.29 -1.38", "Pt 3.72 -0.06 -0.04", "Se 5.55 -1.13 1.26", "Se 3.64 -2.18 -1.37", "Pt 1.86 3.17 -0.09", "Se 3.70 2.10 1.25", "Se 2.06 1.08 -1.54", "Se 0.00 4.21 -1.43", "Se -3.81 -4.39 1.30", "Pt -3.72 -0.06 -0.04", "Se -2.25 -1.34 1.54", "Se -3.64 -2.18 -1.37", "Se -3.70 2.10 1.25", "Pt 0.00 -6.41 -0.07", "Pt -1.86 -3.26 0.03", "Se 0.00 -4.28 1.27", "Se -1.81 -5.29 -1.38"], "deepest_minimum": ["Zn 0.00 0.00 0.00", "Se 1.90 -1.10 1.33", "Se 0.00 -2.19 -1.33", "Pt -1.85 3.20 0.00", "Se 0.00 2.19 1.33", "Se -1.90 1.09 -1.33", "Pt 1.85 -3.20 0.00", "Se 3.69 -4.26 1.33", "Se 1.84 -5.32 -1.33", "Pt 3.69 0.00 0.00", "Se 5.53 -1.07 1.33", "Se 3.69 -2.13 -1.33", "Pt 1.85 3.20 0.00", "Se 3.69 2.13 1.33", "Se 1.90 1.10 -1.33", "Se 0.00 4.26 -1.33", "Se -3.69 -4.25 1.33", "Pt -3.70 0.00 0.00", "Se -1.90 -1.09 1.33", "Se -3.69 -2.13 -1.33", "Se -3.69 2.13 1.33", "Pt 0.00 -6.38 0.00", "Pt -1.85 -3.20 0.00", "Se 0.00 -4.26 1.33", "Se -1.84 -5.32 -1.33"], "top_of_the_path": ["Zn 0.00 -1.96 2.50", "Se 2.12 -1.29 1.55", "Se 0.00 -0.21 -0.25", "Pt -1.83 3.17 -0.01", "Se 0.00 2.35 1.47", "Se -1.80 1.04 -1.35", "Pt 1.87 -3.28 0.11", "Se 3.78 -4.35 1.33", "Se 1.80 -5.29 -1.33", "Pt 3.67 -0.03 -0.07", "Se 5.51 -1.07 1.23", "Se 3.59 -2.19 -1.35", "Pt 1.83 3.17 -0.01", "Se 3.69 2.09 1.28", "Se 1.80 1.04 -1.35", "Se 0.00 4.23 -1.35", "Se -3.78 -4.35 1.33", "Pt -3.67 -0.03 -0.07", "Se -2.12 -1.29 1.55", "Se -3.59 -2.19 -1.35", "Se -3.69 2.09 1.28", "Pt 0.00 -6.45 -0.03", "Pt -1.87 -3.28 0.11", "Se 0.00 -4.29 1.41", "Se -1.80 -5.30 -1.33"]}, "notes_on_the_results": {"doubts": ["The finer k-mesh moved r²SCAN+rVV10's binding energy from 3.51 to 3.80 eV, so it probably depends on the cell's size too.", "The finer k-mesh moved r²SCAN+rVV10's barrier from 0.16 to -0.06 eV, so it probably depends on the cell's size too."]}, "run_times": ["relaxation with r²SCAN+rVV10 in our DFT code (3 atoms): 9 s on 8 vCPUs (AMD EPYC).", "starting structures, relaxed by the learned potential PET-MAD-S 1.6 (47 atoms): 36 s on 4 vCPUs (AMD EPYC).", "r²SCAN+rVV10 relaxations in our DFT code, with searches for lower electronic states, 33 runs (47 to 48 atoms): 65 to 1,724 s each on 16 vCPUs (AMD EPYC, Intel Xeon).", "a search for resting places and paths, by the learned potential PET-MAD-S 1.6 (48 atoms): 251 s on 8 vCPUs (Intel Xeon).", "r²SCAN+rVV10 climbing elastic band in our DFT code, with a search for lower electronic states at its top, 3 runs (48 atoms): 2,377 to 4,492 s each on 16 vCPUs (Intel Xeon).", "single points in our DFT code, with searches for lower electronic states, by r²SCAN+rVV10, rev-vdW-DF2, RPBE, 6 runs (1 to 48 atoms): 36 to 2,519 s each on 16 vCPUs (AMD EPYC).", "HSE06+rVV10 single point in our DFT code, started from r²SCAN+rVV10's, with searches for lower electronic states, 4 runs (48 atoms): 48 to 92 s each on one H100.", "single points in our DFT code, with searches for lower electronic states, by r²SCAN+rVV10 (47 atoms): 280 s on 16 vCPUs (Intel Xeon).", "HSE06+rVV10 single point in our DFT code, started from r²SCAN+rVV10's, with searches for lower electronic states, 2 runs (1 to 47 atoms): 15 to 75 s each on one H200.", "r²SCAN+rVV10 relaxation of the solid metal in our DFT code (2 atoms): 17 s on 8 vCPUs (AMD EPYC)."]}